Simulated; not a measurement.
{"material": "amorphous Zr₇₇Al₁₂Ti₁₁ oxide", "family": "amorphous high-κ oxides", "design": {"base": "Zr", "second": "Ti", "second_percent": 11, "third": "Al", "third_percent": 12, "fourth": null, "fourth_percent": 0, "nitrogen": 0}, "nominal_atomic_percent": {"Al": 4.08, "O": 65.99, "Ti": 3.74, "Zr": 26.19}, "method": "One cell of this glass, which learned potentials quenched from the melt and DFT then relaxed. One cell's values scatter about the glass's. Springs kept the hot anions from pairing. So fast a quench leaves more disorder than a real glass has, and the composition may really crystallise or unmix. VASP then calculated the cells in r²SCAN+rVV10 at one k-point, without spin. A learned potential proposes how the ions follow a strain or a field, and directions in which it slides are pinned. That can leave one cell's modulus a fifth too high. The moduli are Voigt's averages, an upper bound. Neighbours are counted within 1.32 times the cation's usual distance to its three nearest anions, and their means are over the cations. The mean bond length averages each kind of bond's median. The formation energy is from the elements' crystals and molecules, with no correction. The electrons' responses are plain r²SCAN's. The spectrum is of independent electrons on a finer mesh, with the empty bands raised by HSE06's shift. Tauc's line is fitted where α is 30,000 to 200,000 per cm, and no gap is given where it ends well below the cells' lowest transitions. The index is at 633 nm, from ε∞ in a finite field, with that spectrum's dispersion.", "check_against_measurements": {"summary": "Against measurements on dense films and bulk glasses of oxides and oxynitrides, this method's mean error, and its root-mean-square error in a change, were: density 1% low and 5% (45 cases); Young's modulus 18% low and 21% (29 cases); index 1% high and 3% (34 cases); dielectric constant κ 3% low and 37% (76 cases); Tauc gap 13% low and 23% (31 cases, and 1 with no value). Over amorphous materials of all sorts, they were 1% high and 2% for 50 bond lengths, and 1% high and 13% for 53 coordination numbers. No formation energy or thermal conductivity was compared.", "properties": {"density": {"bar": "met", "least_change_taken_as_resolved": "12%"}, "Young's modulus": {"bar": "missed, with an error in a change of 21% (23% among films), against a bar of 11% and 64% for predicting no change", "least_change_taken_as_resolved": "26%"}, "refractive index": {"bar": "missed, with an error in a change of 4.1% among films, against a bar of 3.5% and 19% for predicting no change", "least_change_taken_as_resolved": "7%"}, "dielectric constant κ": {"bar": "missed, with an error in a change of 37% (45% among films), against a bar of 15% and 90% for predicting no change", "least_change_taken_as_resolved": "57%"}, "Tauc gap": {"bar": "missed, with an error in a change of 23%, against a bar of 9% and 39% for predicting no change", "least_change_taken_as_resolved": "26%"}, "mean bond length": {"bar": "missed, with an error in a change of 2.7% among films, against a bar of 2% and 22% for predicting no change", "least_change_taken_as_resolved": "4%"}, "mean coordination number": {"bar": "missed, with an error in a change of 13% (15% among films), against a bar of 10% and 69% for predicting no change", "least_change_taken_as_resolved": "17%"}}}, "known_limit": "In the comparison with measurements, five of nine films with much La or Zr had a calculated κ of 1.6 to 1.8 times the measured one, though two of LaLuO₃ had a third too little. So a rise in κ that comes from adding either may not be real.", "atoms_in_the_cell": {"Al": 4, "O": 66, "Ti": 4, "Zr": 26}, "density_g_per_cm3": 4.978, "youngs_modulus_gpa": 125.832, "mean_coordination": 5.971, "mean_bond_length_angstrom": 2.074, "formation_energy_ev_per_atom": -3.552, "static_dielectric_constant": 19.121, "refractive_index": 2.139, "tauc_gap_ev": 4.6, "bulk_modulus_gpa": 120.07, "shear_modulus_gpa": 47.472, "electronic_dielectric_constant": 4.414, "hse06_gap_between_levels_at_gamma_ev": 4.393, "failures": [], "structure_from_the_learned_potential": {"cubic_cell_side_angstrom": 10.747, "positions_angstrom": {"Al": [[0.486, 4.457, 7.866], [3.332, 0.449, 10.628], [8.719, 3.641, 7.613], [0.609, 5.893, 2.693]], "O": [[8.011, 4.922, 8.635], [5.404, 7.233, 6.385], [9.068, 9.121, 1.933], [3.75, 9.751, 2.511], [4.643, 10.019, 10.623], [10.109, 0.313, 9.588], [9.092, 10.101, 7.051], [4.753, 5.129, 8.301], [5.772, 0.123, 7.692], [0.84, 5.875, 6.792], [6.215, 4.62, 6.171], [9.801, 6.918, 3.291], [7.556, 6.1, 0.886], [7.002, 7.947, 4.267], [10.429, 5.257, 1.289], [2.163, 4.902, 2.084], [3.587, 1.453, 9.166], [0.919, 4.971, 4.265], [1.727, 2.35, 4.246], [1.79, 3.282, 7.638], [9.18, 1.845, 3.945], [9.456, 7.546, 10.008], [5.617, 7.317, 9.353], [1.3, 10.087, 4.478], [6.53, 2.125, 4.893], [0.884, 10.303, 2.116], [8.671, 3.61, 0.156], [6.946, 5.774, 3.248], [6.456, 1.285, 0.181], [3.829, 9.324, 8.134], [7.544, 9.722, 10.153], [10.443, 1.374, 6.241], [7.533, 8.263, 7.901], [4.233, 2.382, 6.58], [3.454, 5.442, 5.276], [1.822, 10.32, 10.191], [6.881, 10.162, 5.341], [2.085, 8.264, 6.307], [10.068, 3.035, 8.481], [1.458, 7.499, 2.728], [9.369, 4.297, 3.802], [2.783, 6.738, 8.412], [4.868, 4.504, 3.272], [8.161, 6.405, 6.141], [1.827, 0.181, 7.281], [6.453, 8.895, 1.993], [0.282, 2.692, 1.766], [2.632, 1.225, 1.322], [5.918, 2.893, 8.482], [4.688, 6.453, 1.333], [2.779, 7.635, 0.004], [10.211, 7.965, 5.592], [2.946, 4.355, 10.114], [0.318, 5.106, 9.532], [0.311, 8.821, 8.2], [3.985, 2.193, 3.387], [9.91, 4.193, 6.408], [5.505, 4.424, 0.072], [1.138, 2.261, 10.144], [9.38, 9.963, 4.602], [4.065, 10.595, 4.942], [6.211, 0.543, 2.83], [4.451, 7.615, 3.732], [6.866, 3.254, 2.038], [7.868, 2.296, 6.955], [9.063, 1.088, 1.384]], "Ti": [[2.529, 6.621, 6.601], [5.955, 5.127, 1.785], [5.779, 2.267, 3.256], [6.042, 2.884, 6.596]], "Zr": [[10.652, 2.916, 4.834], [6.821, 3.026, 10.296], [1.213, 4.038, 0.379], [8.338, 0.833, 5.505], [2.588, 0.516, 3.278], [3.706, 3.29, 8.479], [3.956, 0.268, 6.925], [9.196, 5.659, 10.346], [2.15, 8.69, 8.986], [5.522, 9.479, 3.856], [0.597, 1.487, 8.343], [6.451, 6.258, 7.75], [5.502, 6.136, 4.703], [0.342, 0.829, 0.684], [9.932, 5.972, 5.27], [2.888, 4.063, 3.816], [0.404, 9.769, 6.243], [7.445, 10.602, 1.217], [5.724, 9.434, 9.105], [10.62, 8.992, 3.275], [3.307, 7.895, 1.999], [9.163, 9.243, 8.994], [8.109, 8.52, 5.928], [4.098, 6.108, 10.033], [7.861, 7.478, 2.367], [9.064, 3.142, 2.149]]}}, "structure_relaxed_by_dft": {"cubic_cell_side_angstrom": 10.753, "positions_angstrom": {"Al": [[0.489, 4.456, 7.876], [3.341, 0.455, 10.626], [8.737, 3.634, 7.608], [0.612, 5.899, 2.697]], "O": [[8.025, 4.913, 8.63], [5.483, 7.267, 6.384], [9.061, 9.136, 1.941], [3.76, 9.756, 2.519], [4.661, 10.042, 10.626], [10.134, 0.316, 9.579], [9.082, 10.099, 7.056], [4.757, 5.138, 8.3], [5.775, 0.129, 7.692], [0.813, 5.885, 6.81], [6.211, 4.622, 6.174], [9.809, 6.915, 3.288], [7.567, 6.089, 0.891], [7.018, 7.944, 4.257], [10.455, 5.281, 1.28], [2.167, 4.906, 2.097], [3.559, 1.44, 9.136], [0.924, 4.984, 4.276], [1.728, 2.354, 4.256], [1.799, 3.292, 7.629], [9.177, 1.837, 3.954], [9.44, 7.56, 10.063], [5.624, 7.321, 9.365], [1.298, 10.086, 4.478], [6.53, 2.117, 4.9], [0.895, 10.307, 2.11], [8.676, 3.608, 0.16], [6.939, 5.782, 3.238], [6.445, 1.311, 0.206], [3.839, 9.323, 8.132], [7.549, 9.772, 10.139], [10.444, 1.362, 6.246], [7.557, 8.245, 7.923], [4.232, 2.4, 6.576], [3.463, 5.459, 5.306], [1.83, 10.333, 10.182], [6.878, 10.156, 5.352], [2.076, 8.267, 6.321], [10.088, 3.041, 8.481], [1.456, 7.503, 2.722], [9.383, 4.289, 3.788], [2.782, 6.739, 8.412], [4.856, 4.527, 3.276], [8.16, 6.393, 6.139], [1.823, 0.163, 7.277], [6.445, 8.89, 1.987], [0.276, 2.696, 1.769], [2.637, 1.226, 1.316], [5.903, 2.895, 8.484], [4.683, 6.458, 1.327], [2.78, 7.65, 0.001], [10.21, 7.962, 5.597], [2.955, 4.353, 10.119], [0.324, 5.103, 9.539], [0.304, 8.82, 8.213], [3.987, 2.205, 3.38], [9.922, 4.186, 6.4], [5.513, 4.438, 0.069], [1.137, 2.271, 10.154], [9.384, 9.965, 4.608], [4.073, 10.613, 4.952], [6.223, 0.543, 2.845], [4.459, 7.616, 3.739], [6.859, 3.268, 2.059], [7.869, 2.297, 6.965], [9.065, 1.081, 1.374]], "Ti": [[2.498, 6.614, 6.608], [5.945, 5.132, 1.787], [5.78, 2.262, 3.258], [6.044, 2.883, 6.591]], "Zr": [[10.653, 2.909, 4.836], [6.824, 3.035, 10.291], [1.224, 4.043, 0.391], [8.341, 0.823, 5.518], [2.59, 0.515, 3.283], [3.716, 3.306, 8.48], [3.949, 0.277, 6.942], [9.211, 5.657, 10.361], [2.15, 8.699, 8.986], [5.519, 9.479, 3.863], [0.624, 1.493, 8.349], [6.472, 6.261, 7.763], [5.515, 6.141, 4.713], [0.344, 0.832, 0.68], [9.926, 5.969, 5.265], [2.892, 4.073, 3.838], [0.387, 9.768, 6.241], [7.431, 10.603, 1.22], [5.734, 9.434, 9.105], [10.628, 8.998, 3.265], [3.309, 7.898, 1.997], [9.175, 9.245, 9.002], [8.101, 8.518, 5.934], [4.1, 6.117, 10.033], [7.869, 7.481, 2.366], [9.05, 3.105, 2.154]]}}, "run_times": ["melt and quench on the learned potential PET-MAD-S 1.6 (with VASP's single points, to correct its pressure), 6 runs (97 to 100 atoms): 4,218 to 11,556 s each on 4 vCPUs (AMD EPYC, Intel Xeon).", "r²SCAN+rVV10 relaxation in VASP, 6 runs (97 to 100 atoms): 333 to 1,031 s each on 16 vCPUs (AMD EPYC, Intel Xeon).", "r²SCAN response to a field in VASP, 4 runs (97 to 100 atoms): 1,311 to 2,063 s each on 16 vCPUs (AMD EPYC).", "r²SCAN+rVV10 force constants in VASP, 4 runs (97 to 100 atoms): 456 to 852 s each on 16 vCPUs (AMD EPYC, Intel Xeon).", "r²SCAN+rVV10 elastic constants in VASP, 6 runs (97 to 100 atoms): 787 to 1,292 s each on 16 vCPUs (AMD EPYC, Intel Xeon).", "HSE06 levels in VASP, 4 runs (97 to 100 atoms): 191 to 295 s each on 16 vCPUs (AMD EPYC, Intel Xeon).", "r²SCAN optical spectrum in VASP, 4 runs (97 to 100 atoms): 768 to 1,316 s each on 16 vCPUs (AMD EPYC)."]}